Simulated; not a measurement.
{"formula": "Cu3RhF8", "space_group": "C222", "property": "phonon spectrum", "method": {"name": "harmonic phonons by finite displacements in r²SCAN", "program": "Our DFT code for the forces and phonopy 4.13 for the interpolation, with our own scripts for the force constants and sums", "known_error": "In our tests of r²SCAN, 11 of 136 crystals with a measured structure had an imaginary mode, and in 7 crystals whose lowest mode was at 20i to 73i cm⁻¹, VASP's lay within 9 cm⁻¹ of it."}, "notes": ["The force constants are from frozen waves at 6 distinct wavevectors, on a superlattice that is at least 10 Å across.", "The electrons are smeared by 0.15 eV, which weakens any anomaly that comes from the Fermi surface.", "The zone's boundary is listed only where a wave doubles the cell.", "The k-points can move a metal's low modes far: in our tests a denser mesh raised one by half in one metal, and made a large imaginary one real in another.", "The spectrum is that of this magnetic state, and weak moments that the real metal lacks could hide an instability.", "The dispersion's lines are in the reciprocal axes of the conventional cell, and run from Γ up to the wave that doubles the primitive cell. A point with * is interpolated, which is least sure for the lowest branches, and can make a real mode imaginary.", "A negative frequency is an imaginary one.", "Wavevectors q are in the reciprocal axes of the conventional cell. After ≡ comes the shortest equivalent one.", "The remaining notes are on the crystal's structure and ground state.", "Without a U, r²SCAN can turn an insulating oxide or halide with moments into a metal.", "r²SCAN can give a metal moments that are too large, or that the real one lacks, and can choose the wrong order."], "caution": "Some of these results are doubtful; see the notes after them.", "structure": {"cell": {"a": 5.348, "b": 9.574, "c": 6.118}, "sites": [["Cu", "2a", 0, 0, 0], ["Cu", "4k", 0.25, 0.25, 0.7578], ["Rh", "2d", 0, 0, 0.5], ["F", "4g", 0, 0.2, 0], ["F", "4h", 0, 0.208, 0.5], ["F", "8l", 0.2474, 0.0104, 0.7383]], "relaxed_in": "r²SCAN", "starting_structure": "a calculated one from the Alexandria database"}, "values": {"has_imaginary_modes": true, "most_imaginary_frequency_cm-1": -109, "most_imaginary_at": "Γ", "highest_frequency_cm-1": 551, "optical_frequencies_at_gamma_cm-1": [-109, 37, 73, 81, 106, 113, 127, 138, 148, 159, 194, 198, 200, 216, 218, 227, 228, 256, 275, 294, 310, 322, 343, 346, 362, 384, 427, 474, 481, 489, 510, 523, 529], "frequencies_at_zone_boundary_cm-1": {"q = (1, 0, 0) ≡ (0, 1, 0)": [-99, -44, -10, 13, 69, 83, 106, 106, 110, 116, 125, 130, 144, 187, 197, 199, 200, 221, 244, 248, 250, 259, 302, 309, 320, 338, 350, 358, 386, 439, 478, 487, 499, 510, 522, 530], "q = (0, 0, 1/2)": [-55, 17, 52, 53, 87, 92, 107, 112, 124, 141, 163, 169, 174, 176, 180, 200, 204, 223, 243, 248, 253, 265, 266, 302, 312, 335, 338, 371, 387, 429, 474, 481, 497, 508, 513, 538], "q = (1/2, 1/2, 1/2)": [-45, 37, 71, 73, 81, 94, 103, 108, 125, 139, 141, 163, 177, 182, 193, 201, 210, 222, 240, 249, 251, 259, 266, 294, 324, 340, 346, 360, 366, 436, 473, 491, 500, 511, 516, 535], "q = (1, 0, 1/2) ≡ (0, 1, 1/2)": [-38, 51, 56, 69, 71, 87, 110, 130, 133, 133, 145, 148, 160, 165, 176, 197, 210, 218, 243, 248, 252, 268, 271, 292, 326, 332, 342, 364, 382, 441, 476, 495, 501, 507, 513, 539], "q = (1/2, 1/2, 0)": [-32, 25, 42, 82, 92, 96, 105, 115, 120, 126, 148, 149, 168, 186, 193, 201, 209, 232, 236, 256, 267, 267, 280, 304, 316, 322, 337, 355, 372, 435, 474, 489, 501, 501, 512, 551]}, "dispersion_cm-1": {"(ζ, 0, 0)": {"ζ = 0": [-109, 0, 0, 0, 37, 73, 81, 106, 113, 127, 138, 148, 159, 194, 198, 200, 216, 218, 227, 228, 256, 275, 294, 310, 322, 343, 346, 362, 384, 427, 474, 481, 489, 510, 523, 529], "ζ = 1/2*": [-39, 23, 56, 85, 90, 99, 104, 109, 116, 129, 134, 160, 178, 183, 191, 202, 208, 231, 242, 250, 267, 272, 273, 305, 316, 323, 336, 355, 372, 435, 474, 490, 501, 501, 512, 551], "ζ = 1": [-99, -44, -10, 13, 69, 83, 106, 106, 110, 116, 125, 130, 144, 187, 197, 199, 200, 221, 244, 248, 250, 259, 302, 309, 320, 338, 350, 358, 386, 439, 478, 487, 499, 510, 522, 530]}, "(0, ζ, 0)": {"ζ = 0": [-109, 0, 0, 0, 37, 73, 81, 106, 113, 127, 138, 148, 159, 194, 198, 200, 216, 218, 227, 228, 256, 275, 294, 310, 322, 343, 346, 362, 384, 427, 474, 481, 489, 510, 523, 529], "ζ = 1/2*": [-103, -36, -19, 51, 54, 62, 85, 104, 116, 129, 133, 148, 161, 170, 193, 197, 206, 227, 233, 240, 257, 266, 299, 309, 322, 339, 353, 356, 385, 433, 475, 487, 493, 510, 522, 529], "ζ = 1": [-99, -44, -10, 13, 69, 83, 106, 106, 110, 116, 125, 130, 144, 187, 197, 199, 200, 221, 244, 248, 250, 259, 302, 309, 320, 338, 350, 358, 386, 439, 478, 487, 499, 510, 522, 530]}, "(0, 0, ζ)": {"ζ = 0": [-109, 0, 0, 0, 37, 73, 81, 106, 113, 127, 138, 148, 159, 194, 198, 200, 216, 218, 227, 228, 256, 275, 294, 310, 322, 343, 346, 362, 384, 427, 474, 481, 489, 510, 523, 529], "ζ = 1/4*": [-88, 12, 21, 64, 67, 85, 97, 102, 113, 132, 141, 161, 175, 179, 196, 204, 213, 214, 228, 237, 251, 273, 290, 302, 326, 329, 344, 366, 385, 428, 474, 481, 493, 508, 519, 534], "ζ = 1/2": [-55, 17, 52, 53, 87, 92, 107, 112, 124, 141, 163, 169, 174, 176, 180, 200, 204, 223, 243, 248, 253, 265, 266, 302, 312, 335, 338, 371, 387, 429, 474, 481, 497, 508, 513, 538]}}, "density_of_states": {"bin_width_cm-1": 40, "percent_of_modes": [2, 8, 10, 9, 10, 10, 9, 6, 9, 4, 3, 3, 10, 4], "percent_imaginary": 3.1}, "mean_frequency_cm-1": null, "zero_point_energy_meV_per_atom": null, "vibrational_entropy_J_per_K_mol_atoms": null, "isochoric_heat_capacity_J_per_K_mol_atoms": null}, "ground_state": {"method": "r²SCAN", "program": "our DFT code", "energy_above_hull_meV_per_atom": 128, "magnetic_order": "ferromagnetic"}, "notes_on_the_results": {"notes": ["The imaginary modes weren't calculated again with more k-points, although too few can make one where the bands are steep.", "There are imaginary modes at 6 of the 6 wavevectors that were calculated. The lowest calculated mode is 109i cm⁻¹ at Γ. It has 90% of its kinetic energy on F. F moves furthest. So in r²SCAN the crystal would distort at 0 K, but that functional can invent such a mode in a magnetic metal. In our test it gave a stable ferromagnet (hcp Co) a mode of about 250i cm⁻¹ in two codes, where PBEsol has a real one at 266 cm⁻¹.", "The sums over the modes don't count as values, since they need every mode to be real. With every imaginary mode, which is 3.1% of all, taken as a real one of the same size, the sums over the zone give a mean frequency of 252 cm⁻¹, a zero-point energy of 46.9 meV per atom, and at 298 K an entropy of 27.8 and a heat capacity of 21.5 J/(K·mol of atoms). The lowest gap in the spectrum runs from 387 to 427 cm⁻¹.", "It's calculated as a metal, without LO–TO splitting, so if the real crystal has a gap, the top of each band of modes may be too low.", "The forces are those of its calculated ferromagnetic order at 0 K."]}, "run_times": {"this_property": ["Our DFT code, r²SCAN single point, 92 runs (spin-polarised): from 20 s (12 atoms, 384 k-points) to 4.4 min (24 atoms, 192 k-points) on 16 vCPUs, summing to 2.6 h.", "phonopy, phonon spectrum and thermal properties from given force constants (12 atoms): 2 s on 4 vCPUs (AMD EPYC).", "phonopy, phonon density of states from given force constants (12 atoms): 2 s on 4 vCPUs (AMD EPYC).", "phonopy, phonon dispersion from given force constants (12 atoms): 1 s on 4 vCPUs (AMD EPYC).", "Together these used 42 vCPU-hours."]}}